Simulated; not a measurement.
{"formula": "Ag3BiS3", "space_group": "R3c", "property": "effective masses", "method": {"name": "r²SCAN without spin–orbit coupling or phonons, as the bare bands' conductivity masses, averaged over each edge's carriers at 300 K", "program": "The DFT code and BoltzTraP2 26.3.1", "known_error": "Without spin–orbit coupling, masses in compounds of Tl, Pb, Bi, Po or At can be far off, and in our tests on two lead chalcogenides were about four times the measured ones or more."}, "notes": ["A carrier's mass is the harmonic mean over directions.", "The distance to the next band is the least at one k-point, among the states within 0.1 eV of the edge.", "Spin–orbit coupling on its heavy atoms can change the masses markedly.", "Coordinates of k are in the reciprocal axes of the conventional cell.", "The remaining notes are on the crystal's structure and ground state.", "r²SCAN puts Cu's and Ag's filled d levels too high, so such a compound's gap is typically 0.6 to 1.1 eV too narrow, and can close.", "With spin–orbit coupling a gap in r²SCAN is usually too narrow, so it needn't be nearer the real one than the gap without."], "structure": {"cell": {"a": 11.275, "c": 8.705}, "sites": [["Ag", "18b", 0.0344, 0.3006, 0], ["Bi", "6a", 0, 0, 0.3194], ["S", "18b", 0.2132, 0.4414, 0.3288]], "relaxed_in": "r²SCAN", "starting_structure": "a guess, made by putting other elements into another crystal's structure, and relaxing or resizing it with learned potentials"}, "values": {"electron_mass_mₑ": 0.47, "electron_masses_by_direction_mₑ": {"in the ab plane": 0.51, "along c": 0.41}, "electron_density_of_states_mass_mₑ": 1.3, "effective_density_of_conduction_states_at_300_K_per_cm3": 3.5e+19, "conduction_bottom_at": "zone-boundary point k = (0.5, 0.5, 0)", "distance_to_the_next_conduction_band_eV": 0.32, "hole_mass_mₑ": 0.52, "hole_masses_by_direction_mₑ": {"in the ab plane": 0.43, "along c": 0.85}, "hole_density_of_states_mass_mₑ": 0.52, "effective_density_of_valence_states_at_300_K_per_cm3": 9.5e+18, "valence_top_at": "Γ", "distance_to_the_next_valence_band_eV": 0.98}, "ground_state": {"method": "r²SCAN", "program": "dft", "energy_above_hull_meV_per_atom": 16, "magnetic_order": "none"}, "notes_on_the_results": {"notes": ["The remaining notes are on the crystal's structure and ground state.", "Another structure of this formula, one built by analogy with a form of Ag₃SbS₃, in space group P2_1/c, lies 11 meV per atom below the crystal."]}, "run_times": {"this_property": ["r²SCAN single point with band energies (14 atoms, 28 k-points, bands at 29 k-points): 19 s on 4 vCPUs (AMD EPYC).", "r²SCAN single point with band energies, 5 runs (14 atoms, 28 k-points): from 21 s (bands at 143 k-points) to 54 s (bands at 320 k-points) on 16 vCPUs (AMD EPYC), summing to 3.0 min.", "BoltzTraP2, band interpolation and Boltzmann transport (14 atoms, 3 bands, 552 irreducible k-points): 12 s on 4 vCPUs (AMD EPYC).", "Together these used 50 vCPU-minutes."]}}